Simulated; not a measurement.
{"formula": "ZrNF", "space_group": "P2_1/c", "property": "effective masses", "method": {"name": "r²SCAN without spin–orbit coupling or phonons, as the bare bands' conductivity masses, averaged over each edge's carriers at 300 K", "program": "The DFT code and BoltzTraP2 26.3.1", "known_error": "In our tests against HSE06 with spin–orbit coupling, r²SCAN's mean masses were 8% off for the electrons of 12 semiconductors and 13% off for the holes of nine, which were mostly too light."}, "notes": ["A carrier's mass is the harmonic mean over directions.", "The distance to the next band is the least at one k-point, among the states within 0.1 eV of the edge.", "Values are capped at 50 mₑ. A heavier mass is only rough, and the interpolation's noise can make it far too light.", "Coordinates of k are in the reciprocal axes of the conventional cell.", "The remaining notes are on the crystal's structure and ground state.", "The gap in r²SCAN is typically 20 to 30% too narrow, by our tests."], "values": {"electron_mass_mₑ": 1.0, "electron_masses_by_direction_mₑ": {"along c": 0.47, "along b": 1.3, "normal to the bc plane": 17}, "electron_density_of_states_mass_mₑ": 1.9, "effective_density_of_conduction_states_at_300_K_per_cm3": 6.8e+19, "conduction_bottom_at": "Γ", "distance_to_the_next_conduction_band_eV": 0.18, "hole_mass_mₑ": 1.0, "hole_masses_by_direction_mₑ": {"along c": 0.65, "along b": 0.75, "normal to the bc plane": "over 50"}, "hole_density_of_states_mass_mₑ": 6.2, "effective_density_of_valence_states_at_300_K_per_cm3": 3.8e+20, "valence_top_at": "near k = (0, 0.43, 0)", "distance_to_the_next_valence_band_eV": 0.0}, "structure": {"cell": {"a": 5.376, "b": 5.323, "c": 5.395, "beta": 99.98}, "sites": [["Zr", "4e", 0.1796, 0.0214, 0.2848], ["N", "4e", 0.0374, 0.7473, 0.5092], ["F", "4e", 0.4508, 0.1708, 0.6591]], "relaxed_in": "r²SCAN", "starting_structure": "a calculated one from the Materials Project"}, "ground_state": {"method": "r²SCAN", "program": "dft", "energy_above_hull_meV_per_atom": 0, "magnetic_order": "none"}, "notes_on_the_results": {"notes": ["Holes, whose edge lies at a point near k = (0, 0.43, 0): 0.65 mₑ along c, 0.75 along b and over 65 normal to the bc plane, with a harmonic mean of 1.04. Their density-of-states mass, with all bands and valleys, is 6.17 mₑ. At the edge's own wavevector, the next band lies 0.14 eV lower. Among the states within 0.1 eV of the edge, that vertical distance falls to zero."]}, "run_times": {"this_property": ["r²SCAN single point with band energies, 5 runs (12 atoms, 72 k-points): from 5 s (bands at 289 k-points) to 9 s (bands at 320 k-points) on 16 vCPUs (AMD EPYC), summing to 36 s.", "r²SCAN single point with band energies (12 atoms, 72 k-points, bands at 1 k-point): 7 s on 4 vCPUs (AMD EPYC).", "BoltzTraP2, band interpolation and Boltzmann transport (12 atoms, 4 bands, 618 irreducible k-points): 9 s on 4 vCPUs (AMD EPYC).", "Together these used 11 vCPU-minutes."]}}